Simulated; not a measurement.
{"formula": "Ca3Co2Cu2P4", "space_group": "P-3m1", "property": "plasma frequency and Fermi velocity", "method": {"name": "r²SCAN", "program": "The DFT code and BoltzTraP2 26.3.1", "known_error": "In our tests on 28 metals, its plasma frequencies missed the measured ones by 13% in the median and were mostly too high, most of all in the magnets Fe and FeSn, at 1.7 and 2.6 times the measured."}, "notes": ["The sums over the Fermi surface are at 300 K, without spin–orbit coupling, averaged over magnetic domains. The plasma frequency is Drude's, unscreened. All electrons are taken to have one mean free path λ, which isn't calculated. Correlations that make electrons heavier are left out.", "These are the figures of the magnetic order that is given, and can change much with that order.", "The remaining notes are on the crystal's structure and ground state.", "r²SCAN puts the magnetic metals Cr, Fe and Co too low in energy beside many of their compounds, so one that has been made can seem unstable, most of all where that element is among its competing phases.", "r²SCAN can give a metal moments that are too large, or that the real one lacks, and can choose the wrong order."], "caution": "Some of these results are doubtful; see the notes after them.", "values": {"plasma_frequency_eV": 2.58, "rms_fermi_velocity_1e5_m_per_s": 3.07, "resistivity_times_mean_free_path_1e-16_ohm_m2": 26.2, "lowest_plasma_frequency_eV": 0.51, "highest_plasma_frequency_eV": 3.14, "resistivity_times_mean_free_path_along_best_axis_1e-16_ohm_m2": 18.0, "resistivity_times_mean_free_path_along_worst_axis_1e-16_ohm_m2": 289}, "structure": {"cell": {"a": 3.876, "c": 14.634}, "sites": [["Ca", "1a", 0, 0, 0], ["Ca", "2c", 0, 0, 0.2815], ["Co", "2d", "1/3", "2/3", 0.4436], ["Cu", "2d", "1/3", "2/3", 0.8586], ["P", "2d", "1/3", "2/3", 0.1384], ["P", "2d", "1/3", "2/3", 0.5915]], "relaxed_in": "r²SCAN", "starting_structure": "a calculated one from the Open Quantum Materials Database"}, "ground_state": {"method": "r²SCAN", "program": "dft", "energy_above_hull_meV_per_atom": 78, "magnetic_order": "antiferromagnetic"}, "notes_on_the_results": {"notes": ["The plasma frequency is 3.14 eV in the ab plane and 0.51 along c, with a root mean square of 2.58. On their own k-mesh, these sums have 0.47 states per eV and atom at the Fermi level.", "The resistivity times λ is 18.0 × 10⁻¹⁶ Ω m² in the ab plane and 289 along c, with a harmonic mean of 26.2.", "A check of the slopes at some points suggests that the interpolation makes the plasma frequency about 5% too low.", "The remaining notes are on the crystal's structure and ground state.", "In its magnetic order, a distortion strains the crystal by up to 0.2% and shifts atoms by up to 0.04 Å, which is averaged out in the structure that is given."]}, "run_times": {"this_property": ["r²SCAN single point with band energies, 52 runs (22 atoms, 240 k-points, spin-polarised): from 70 s (bands at 59 k-points) to 4.8 min (bands at 362 k-points) on 16 vCPUs (AMD EPYC), summing to 2.7 h.", "BoltzTraP2, band interpolation and Boltzmann transport, 4 runs (22 atoms, 20 bands): from 4 s (59 irreducible k-points) to 15 s (1,278 irreducible k-points) on 4 vCPUs (AMD EPYC), summing to 28 s.", "BoltzTraP2, band interpolation and Boltzmann transport, 2 runs (22 atoms, 20 bands): 31 s (3,597 irreducible k-points) and 4.8 min (10,474 irreducible k-points) on 32 vCPUs.", "Together these used 46 vCPU-hours."]}}